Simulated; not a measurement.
{"formula": "VOF2", "space_group": "P1", "property": "magnetic ground state among collinear orders", "method": {"name": "r²SCAN+U (U = 1 eV on V)", "program": "dft", "known_error": "On oxides and halides with a U in our tests, it told rightly whether a magnet has a net moment or is an antiferromagnet in 158 of 184, missed measured ordered moments by 0.3 μB on average, and gave an order to 10 of 11 that really have none. Its competing phases and elements may have used any of our builds. Put on one zero, their energies agreed within 0.13 meV per atom in nine of ten, but about one magnetic run in fifty ended in another state."}, "notes": ["The moments are spins alone, and a site's is that within a sphere whose radius is about 0.4 of its atom's shortest bond.", "A label such as V1 counts that element's sites, in the structure's order.", "In our tests on five chlorides and bromides, the gap in r²SCAN with a U was up to 1.5 eV too narrow. We have tested no fluoride, whose gap may be several eV too narrow."], "caution": "Some of these results are doubtful; see the notes after them.", "values": {"magnetic_order": "antiferromagnetic", "kind_of_order_is_decided_in_this_method": false, "net_moment_μB_per_formula_unit": 0.0, "site_moments_μB": {"V1": [1.37, -1.37], "V2": [0.7, -0.7], "V3": [0.85, -0.85], "V4": [0.75, -0.75], "V5": [0.13, -0.13], "V6": [0.86, -0.86], "O1": [0.17, -0.17], "O2": [0.12, -0.12], "O3": [0.13, -0.13], "O4": [0.03, -0.03], "O5": [0.08, -0.08], "O6": [0.18, -0.18]}, "list_of_orders": [{"order": "the ground state's order (spins opposed in none of the V1–V3 pairs at 3.52 Å, half of the V4–V6 pairs at 3.64 Å, none of the V2–V4 pairs at 3.65 Å, all at 3.76 Å, all of the V1–V3 pairs at 3.76 Å, half of the V2–V3 pairs at 5.25 Å and all at 5.27 Å)", "energy_meV_per_magnetic_atom": -2.1}, {"order": "spins opposed in none of the V1–V3 pairs at 3.52 Å, half of the V4–V6 pairs at 3.64 Å, all of the V2–V4 pairs at 3.65 Å, none at 3.76 Å, all of the V1–V3 pairs at 3.76 Å, half of the V2–V3 pairs at 5.25 Å and all at 5.27 Å", "energy_meV_per_magnetic_atom": -1.7}, {"order": "spins opposed in none of the V1–V3 pairs at 3.52 Å, all of the V4–V6 pairs at 3.64 Å, all of the V2–V4 pairs at 3.65 Å, all at 3.76 Å, none of the V1–V3 pairs at 3.76 Å, all of the V2–V3 pairs at 5.25 Å and all at 5.27 Å", "energy_meV_per_magnetic_atom": -1.7}, {"order": "parallel spins", "energy_meV_per_magnetic_atom": 0}, {"order": "spins opposed in all of the V1–V3 pairs at 3.52 Å, all of the V4–V6 pairs at 3.64 Å, all of the V2–V4 pairs at 3.65 Å, all at 3.76 Å, all of the V1–V3 pairs at 3.76 Å, none of the V2–V3 pairs at 5.25 Å and none at 5.27 Å", "energy_meV_per_magnetic_atom": 40}]}, "structure": {"cell": {"a": 5.173, "b": 5.287, "c": 12.576, "alpha": 91.87, "beta": 90.51, "gamma": 119.35}, "sites": [["V", "1a", 0, 0, 0], ["V", "1a", 0.0123, 0.0274, 0.5049], ["V", "1a", 0.3142, 0.64, 0.1628], ["V", "1a", 0.3343, 0.6949, 0.6713], ["V", "1a", 0.6712, 0.2943, 0.3378], ["V", "1a", 0.6867, 0.3597, 0.8374], ["O", "1a", 0.1041, 0.3508, 0.0868], ["O", "1a", 0.2215, 0.3089, 0.5821], ["O", "1a", 0.4175, 0.9842, 0.7452], ["O", "1a", 0.5798, 0.0277, 0.2501], ["O", "1a", 0.7932, 0.1897, 0.4406], ["O", "1a", 0.8955, 0.6512, 0.9122], ["F", "1a", 0.0628, 0.5369, 0.2858], ["F", "1a", 0.1272, 0.8649, 0.1166], ["F", "1a", 0.206, 0.8005, 0.5443], ["F", "1a", 0.2759, 0.1557, 0.3824], ["F", "1a", 0.3915, 0.1747, 0.9457], ["F", "1a", 0.4336, 0.4978, 0.7793], ["F", "1a", 0.5544, 0.5045, 0.2256], ["F", "1a", 0.6088, 0.8227, 0.0535], ["F", "1a", 0.719, 0.8264, 0.6116], ["F", "1a", 0.7574, 0.6687, 0.4148], ["F", "1a", 0.8712, 0.1348, 0.8815], ["F", "1a", 0.9219, 0.4688, 0.7115]], "relaxed_in": "r²SCAN+U (U = 1 eV on V)", "starting_structure": "a calculated one from the Materials Project"}, "ground_state": {"method": "r²SCAN+U", "program": "dft", "energy_above_hull_meV_per_atom": 33}, "notes_on_the_results": {"notes": ["By their coarse meshes of k-points, the list's energies can be several meV off.", "The crystal lies 33 meV per atom above another structure of this formula, one from our own calculations in space group Cc.", "The magnetic order is undecided, since the lowest states are too close to rank with confidence. One of them has a net moment of 0.7 μB per formula unit, and the values are for another. Spins are parallel out to 3.52 Å, and opposed in half of the V4–V6 pairs at 3.64 Å and in none of the V2–V4 pairs at 3.65 Å. The spins form alternating (1 0 −2) layers, 3.7 Å apart. The pairs that O or F bridges at over 140° are V–O–V at 3.52 Å (157 to 158°) and 3.64 Å (156 to 157°), all parallel; V–F–V at 3.70 Å (146 to 147°), all parallel; and V–F–V at 3.76 Å (152 to 154°), 3/4 opposed.", "This is the lowest state found from 47 collinear starts. The list's distances and energies, per magnetic atom, are from rougher runs with fewer k-points, on the structure relaxed from parallel spins. With the full k-points, and relaxed only where that promised a gain, this state lies 2.1 meV per magnetic atom below parallel spins. Relaxing this order promised next to no gain, so its structure is the one to which the parallel start relaxed. In the rougher runs, an opposed order at −0.7 meV per magnetic atom has a gap in r²SCAN+U that is 0.32 eV wider than parallel spins'. The list leaves out further states, from −1.4 up. The atoms that count as magnetic here are 5/6 of the V.", "The electrons with a U may settle in several states, and this is the lowest that a search found in this cell."]}}